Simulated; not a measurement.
{"property": "core-level binding energies and their shifts (XPS)", "surface": "hydroxylated monoclinic HfO₂(-111), with 2.3 terminal OH and 2.3 bridging OH per nm²", "species": "What this step leaves on the surface.", "step": "Later ligand exchange, on hydroxylated monoclinic HfO₂(-111), with 2.3 terminal OH and 2.3 bridging OH per nm²: first Hf(NEtMe)₄ binds at O–H and loses NEtMe as HNEtMe; and in this step the grafted group loses NEtMe as HNEtMe to another O–H", "equation": "O–H* + O–Hf(NEtMe)₃* → (O)₂Hf(NEtMe)₂* + HNEtMe", "notation": "A star marks what is bound to the surface. The atoms before a grafted atom count the surface's hydrogens that its ligands have taken, and it may be bonded to more. NEtMe is ethylmethylamido.", "molecules": ["Hf(NEtMe)₄, tetrakis(ethylmethylamido)hafnium (TEMAH)", "HNEtMe, ethylmethylamine"], "structure_from": "r²SCAN+rVV10 in our DFT code relaxed it, after a search with a learned potential. In that functional the step's energy is +1.03 eV, where a negative one is downhill. That doesn't show that the step occurs, and the product may have lower forms.", "series": ["Core levels after a step on several surfaces: first Hf(NEtMe)₄ binds at X–H and loses NEtMe as HNEtMe; and in this step the grafted group loses NEtMe as HNEtMe to another X–H, changing the surface", "Core levels after a step on hydroxylated monoclinic HfO₂(-111), with 2.3 terminal OH and 2.3 bridging OH per nm²: first HfL₄ binds at O–H and loses L as HL; and in this step the grafted group loses L as HL to another O–H, changing the ligand L", "Core levels after a step on hydroxylated monoclinic HfO₂(-111), with 2.3 terminal OH and 2.3 bridging OH per nm²: Hf(NEtMe)₄ loses one NEtMe after another, the first as it arrives from the gas, changing the number of ligands already lost"], "slab": "The slab was cut from the bulk crystal, with 3 trilayers, of which the lowest is held. Water was split on it, at places that were sought with the learned potential PET-MAD and ranked in r²SCAN+rVV10. Its back has the same ending, which is held too. Here its cell has 78 O, 37 Hf, 26 H, 6 C and 2 N in all, on 1.31 nm², which makes 0.76 of the added species per nm². A terminal OH can lean over to bridge two Hf at almost no change of energy, so an adsorbate can move it. On the like face of ZrO₂ every OH is bridging.", "definition": "A binding energy is the energy that takes one electron out of that atom's core shell, with the other electrons relaxed and the nuclei held, as in the main line of an X-ray photoelectron spectrum (XPS). It counts from the clean face's vacuum level, with the substrate's own lines held where they are on the clean face, as spectra are aligned in practice. A measured spectrum counts from the sample's Fermi level, and so lies several eV lower, so it's the distances between the lines here, the substrate's included, that compare with one. A shift is this line less the other, so that a positive one is a higher binding energy. Its initial-state part is the change in the depth of the shell's Kohn–Sham level without a hole, and its final-state part is the rest, which is negative where the hole is better screened. Satellites, multiplets and vibrations are left out.", "method": "Plane-wave PAW DFT in VASP 6.6.1, in r²SCAN, HSE06 and PBEsol, all on that one structure, with a cutoff of 450 eV, real-space projectors, Gaussian smearing of 0.05 eV, the Γ point, and the Coulomb kernel cut off across the vacuum. The PAW files are O, Hf_sv_GW, H, C and N_GW. Each energy is the difference of two self-consistent total energies, with and without the hole (ΔSCF). The hole is spherical and has no spin, and the rest of the core is frozen. The runs have no spin. The electron leaves the slab. Our own classical correction turns the thin slab, with a hole in every cell, into a thick solid with one hole. It treats the hole as a charge in a layered dielectric (after Komsa and Pasquarello, Phys. Rev. Lett. 110, 095505, 2013), whose permittivity is the slab's own answer to a field in r²SCAN. With a hole the bands' fillings are held, with few or no empty bands, so VASP's warnings of too few bands and of their order are expected. The energy is minimised until a step gains under 3 meV, or for at most 16 steps (twice, if those still gain over 30), in PBEsol from the ground state's orbitals, and then in each other functional from the last one's. That aims at the state which grows out of the ground state, though where the hole pulls an empty level down, electrons can drift into it. Charges are Bader's, from critic2, and count the hole's own. They're only a rough guide to a shift, since a hole makes its atom's basin swell, and the border between two atoms of one element moves easily. So a species' gain of Bader electrons overstates what the hole draws from the slab, most of all where its atom is bonded to the surface. A bond here is a distance within about 0.4 Å of the sum of two covalent radii.", "scale": "The calculation gives only differences, so each functional is made to match one measured line of each element, which no shift depends on: Hf 4f7/2 at 14.2 eV from the Fermi level in hafnium (as given by the X-Ray Data Booklet), with HSE06 made to match r²SCAN on HfCl4 gas instead; N 1s at 405.52 eV in NH3 gas (as given by Jana and Herbert, 2023); C 1s at 290.84 eV in CH4 gas (as given by Wang and Chong, 2025); O 1s at 539.9 eV in H2O gas (as given by Ozaki et al., 2016). ", "known_errors": "Our lab check was on OH, water and small molecules on oxides, half of them on TiO₂. r²SCAN missed 14 measured shifts between two lines of one element in one sample by 0.30 eV on average, or 11% of their mean size (HSE06 by 0.31 eV and PBEsol by 0.29 eV), and by 1.1 at most, and had the right sign in 14 of the 14 of 0.2 eV or more. It missed 4 distances between lines of unlike elements by 0.34 eV on average, or 0.16% (HSE06 by 0.26 eV and PBEsol by 0.53 eV), and by 0.5 at most. That met our own marks. It had no case like this one, with such a species on this sort of substrate, so these values' errors may be larger. A transition metal's own line in a compound is less sure: r²SCAN missed 6 measured shifts of Ti, Cr, Fe and Co between gases by 0.45 eV on average, or 18% (HSE06 by 0.30 eV). The scale of Hf is set in a metallic crystal, and carries over to other materials less well. On such scales r²SCAN's binding energies of gases were off from measurements by -0.1 to +0.1 eV for Sn, -1.2 to -0.3 eV for Ti, -1.1 to -0.3 eV for Cr, +0.3 to +0.4 eV for Fe and +0.2 to +0.9 eV for Co (at most 0.3%), and no other element was tested. A distance between such a line and another element's has that error too, and shifts between like compounds should be surer. On the molecules by which we chose the PAW files, r²SCAN's shifts differed on average from those of all-electron PySCF, whose whole core relaxes, by 0.04 eV for Hf (2%; 3 molecules; 0.25 eV in the final-state part alone), 0.04 eV for N (1%; 8 molecules; 0.02 eV in the final-state part alone), 0.05 eV for C (1%; 10 molecules; 0.03 eV in the final-state part alone) and 0.03 eV for O (2%; 8 molecules; 0.05 eV in the final-state part alone). In tests on a few insulators and semiconductors, a line moved by 0.03 eV on average and 0.16 at most with the holes twice as far apart, at the same coverage (21 holes, in PBEsol); by 0.03 eV on average and 0.10 at most with a thicker slab (9 holes, in PBEsol); by 0.01 eV on average and 0.08 at most with a finer k-mesh (15 holes, in PBEsol); by 0.03 eV on average and 0.13 at most with a cutoff of 600 eV and exact projectors (9 holes, in r²SCAN). Between our thin slabs of one compound, the distance of the substrate's own lines from each other varies by up to about 0.4 eV (0.7 in SrTiO₃). No shift of a surface species from a free molecule was checked against measurements, and such a one also has the error of the face's vacuum level. The lines are for this coverage, and include the field of the species in the other cells. In three PBEsol tests outside metals, a quarter of the coverage moved a line by 0.14 to 0.37 eV, or 14 to 27% of the species' change to the vacuum level. A line also depends on its structure: bonds 0.02 Å shorter moved one molecule's Hf 4f by 0.22 eV.", "substrate": {"about": "Its own lines are of a hole on one atom near the clean slab's middle, which is only 5 Å under its outermost atoms, moved by their initial-state shifts to the mean of that element's atoms there.", "binding_energy_eV": {"Hf 4f7/2": {"r²SCAN": 21.33, "HSE06": 21.31, "PBEsol": 20.97}, "O 1s": {"r²SCAN": 535.2, "HSE06": 535.2, "PBEsol": 535.35}}, "standard_deviation_of_those_atoms'_levels_in_r²SCAN_eV": {"Hf": 0.05, "O": 0.21}, "electronic_permittivity_in_the_slab's_middle_in_r²SCAN": 4.5, "change_of_the_vacuum_level_from_the_clean_face's_in_r²SCAN_eV": -0.38}, "lines": [{"line": "Hf 4f7/2", "atom": "Hf1", "which_is": "Hf in C6H16HfN2, bonded to 2 N, and to 3 O of the surface", "atoms_like_it_with_itself": 1, "bond_lengths_ang": {"N": [2.02, 2.23], "surface O": [1.9, 2.07, 2.3]}, "height_over_the_clean_face's_outermost_heavy_atom_ang": 0.5, "binding_energy_eV": {"r²SCAN": 20.57, "HSE06": 20.55, "PBEsol": 20.26}, "shifts": [{"from": "the substrate's own line", "eV": {"r²SCAN": -0.76, "HSE06": -0.76, "PBEsol": -0.71}, "initial-state_part_in_r²SCAN_eV": -0.83, "final-state_part_in_r²SCAN_eV": 0.07}, {"from": "free Hf(NEtMe)4's Hf bonded to 4 N", "eV": {"r²SCAN": 0.43, "HSE06": 0.42, "PBEsol": 0.4}, "initial-state_part_in_r²SCAN_eV": 1.17, "final-state_part_in_r²SCAN_eV": -0.74}], "in_r²SCAN": {"bader_charge_without_and_with_the_hole_e": [2.44, 2.52], "species'_gain_of_bader_electrons_with_the_hole": 0.49, "correction_for_the_hole's_images_already_included_eV": 2.69}}, {"line": "N 1s", "atom": "N2", "which_is": "N in C6H16HfN2, bonded to 2 C and Hf, and to Hf of the surface", "atoms_like_it_with_itself": 1, "bond_lengths_ang": {"C": [1.47, 1.49], "Hf": [2.23], "surface Hf": [2.35]}, "height_over_the_clean_face's_outermost_heavy_atom_ang": 0.6, "binding_energy_eV": {"r²SCAN": 402.52, "HSE06": 402.63, "PBEsol": 402.69}, "shifts": [{"from": "free Hf(NEtMe)4's N bonded to 2 C and Hf", "eV": {"r²SCAN": -0.23, "HSE06": -0.18, "PBEsol": -0.25}, "initial-state_part_in_r²SCAN_eV": 0.75, "final-state_part_in_r²SCAN_eV": -0.98}], "in_r²SCAN": {"bader_charge_without_and_with_the_hole_e": [-1.32, -1.21], "species'_gain_of_bader_electrons_with_the_hole": 0.24, "correction_for_the_hole's_images_already_included_eV": 2.71}}, {"line": "C 1s", "atom": "C3", "which_is": "C in C6H16HfN2, bonded to 3 H and N", "atoms_like_it_with_itself": 1, "bond_lengths_ang": {"H": [1.09, 1.1, 1.1], "N": [1.47]}, "height_over_the_clean_face's_outermost_heavy_atom_ang": 1.3, "binding_energy_eV": {"r²SCAN": 289.78, "HSE06": 289.82, "PBEsol": 289.74}, "shifts": [{"from": "free Hf(NEtMe)4's C bonded to 3 H and N (the mean of 4 such atoms, at 290.79 eV in r²SCAN, which lie from 290.73 to 290.92)", "eV": {"r²SCAN": -1.01, "HSE06": -0.99, "PBEsol": -1.03}, "initial-state_part_in_r²SCAN_eV": -0.05, "final-state_part_in_r²SCAN_eV": -0.96}], "in_r²SCAN": {"bader_charge_without_and_with_the_hole_e": [0.33, -0.78], "species'_gain_of_bader_electrons_with_the_hole": 0.15, "correction_for_the_hole's_images_already_included_eV": 2.76}}, {"line": "C 1s", "atom": "C4", "which_is": "C in C6H16HfN2, bonded to 3 H and N", "atoms_like_it_with_itself": 1, "bond_lengths_ang": {"H": [1.09, 1.1, 1.1], "N": [1.45]}, "height_over_the_clean_face's_outermost_heavy_atom_ang": 3.3, "binding_energy_eV": {"r²SCAN": 290.59, "HSE06": 290.63, "PBEsol": 290.56}, "shifts": [{"from": "free Hf(NEtMe)4's C bonded to 3 H and N (the mean of 4 such atoms, at 290.79 eV in r²SCAN, which lie from 290.73 to 290.92)", "eV": {"r²SCAN": -0.19, "HSE06": -0.19, "PBEsol": -0.2}, "initial-state_part_in_r²SCAN_eV": 0.42, "final-state_part_in_r²SCAN_eV": -0.61}], "in_r²SCAN": {"bader_charge_without_and_with_the_hole_e": [0.4, -0.74], "species'_gain_of_bader_electrons_with_the_hole": 0.16, "correction_for_the_hole's_images_already_included_eV": 3.05}}, {"line": "N 1s", "atom": "N5", "which_is": "N in C6H16HfN2, bonded to 2 C and Hf", "atoms_like_it_with_itself": 1, "bond_lengths_ang": {"C": [1.45, 1.45], "Hf": [2.02]}, "height_over_the_clean_face's_outermost_heavy_atom_ang": 2.4, "binding_energy_eV": {"r²SCAN": 402.62, "HSE06": 402.68, "PBEsol": 402.78}, "shifts": [{"from": "free Hf(NEtMe)4's N bonded to 2 C and Hf", "eV": {"r²SCAN": -0.13, "HSE06": -0.13, "PBEsol": -0.15}, "initial-state_part_in_r²SCAN_eV": 0.64, "final-state_part_in_r²SCAN_eV": -0.77}], "in_r²SCAN": {"bader_charge_without_and_with_the_hole_e": [-1.31, -1.2], "species'_gain_of_bader_electrons_with_the_hole": 0.22, "correction_for_the_hole's_images_already_included_eV": 2.9}}, {"line": "C 1s", "atom": "C6", "which_is": "C in C6H16HfN2, bonded to 2 H, N and C", "atoms_like_it_with_itself": 1, "bond_lengths_ang": {"H": [1.09, 1.1], "N": [1.49], "C": [1.53]}, "height_over_the_clean_face's_outermost_heavy_atom_ang": 1.3, "binding_energy_eV": {"r²SCAN": 289.91, "HSE06": 289.97, "PBEsol": 289.89}, "shifts": [{"from": "free Hf(NEtMe)4's C bonded to 2 H, N and C", "eV": {"r²SCAN": -0.91, "HSE06": -0.88, "PBEsol": -0.94}, "initial-state_part_in_r²SCAN_eV": 0.25, "final-state_part_in_r²SCAN_eV": -1.16}], "in_r²SCAN": {"bader_charge_without_and_with_the_hole_e": [0.29, -0.77], "species'_gain_of_bader_electrons_with_the_hole": 0.17, "correction_for_the_hole's_images_already_included_eV": 2.77}}, {"line": "C 1s", "atom": "C7", "which_is": "C in C6H16HfN2, bonded to 2 H, N and C", "atoms_like_it_with_itself": 1, "bond_lengths_ang": {"H": [1.1, 1.1], "N": [1.45], "C": [1.52]}, "height_over_the_clean_face's_outermost_heavy_atom_ang": 2.9, "binding_energy_eV": {"r²SCAN": 290.72, "HSE06": 290.76, "PBEsol": 290.71}, "shifts": [{"from": "free Hf(NEtMe)4's C bonded to 2 H, N and C", "eV": {"r²SCAN": -0.1, "HSE06": -0.1, "PBEsol": -0.13}, "initial-state_part_in_r²SCAN_eV": 0.68, "final-state_part_in_r²SCAN_eV": -0.78}], "in_r²SCAN": {"bader_charge_without_and_with_the_hole_e": [0.39, -0.73], "species'_gain_of_bader_electrons_with_the_hole": 0.16, "correction_for_the_hole's_images_already_included_eV": 2.99}}, {"line": "C 1s", "atom": "C8", "which_is": "C in C6H16HfN2, bonded to 3 H and C", "atoms_like_it_with_itself": 1, "bond_lengths_ang": {"H": [1.09, 1.09, 1.09], "C": [1.53]}, "height_over_the_clean_face's_outermost_heavy_atom_ang": 2.8, "binding_energy_eV": {"r²SCAN": 289.52, "HSE06": 289.55, "PBEsol": 289.49}, "shifts": [{"from": "free Hf(NEtMe)4's C bonded to 3 H and C", "eV": {"r²SCAN": -0.59, "HSE06": -0.57, "PBEsol": -0.61}, "initial-state_part_in_r²SCAN_eV": 0.32, "final-state_part_in_r²SCAN_eV": -0.91}], "in_r²SCAN": {"bader_charge_without_and_with_the_hole_e": [0.0, -1.11], "species'_gain_of_bader_electrons_with_the_hole": 0.16, "correction_for_the_hole's_images_already_included_eV": 2.96}}, {"line": "C 1s", "atom": "C9", "which_is": "C in C6H16HfN2, bonded to 3 H and C", "atoms_like_it_with_itself": 1, "bond_lengths_ang": {"H": [1.09, 1.1, 1.1], "C": [1.52]}, "height_over_the_clean_face's_outermost_heavy_atom_ang": 2.0, "binding_energy_eV": {"r²SCAN": 289.97, "HSE06": 290.0, "PBEsol": 289.92}, "shifts": [{"from": "free Hf(NEtMe)4's C bonded to 3 H and C", "eV": {"r²SCAN": -0.13, "HSE06": -0.12, "PBEsol": -0.18}, "initial-state_part_in_r²SCAN_eV": 0.81, "final-state_part_in_r²SCAN_eV": -0.94}], "in_r²SCAN": {"bader_charge_without_and_with_the_hole_e": [-0.06, -1.14], "species'_gain_of_bader_electrons_with_the_hole": 0.13, "correction_for_the_hole's_images_already_included_eV": 2.87}}, {"line": "Hf 4f7/2", "atom": "Hf10", "which_is": "surface Hf bonded to 6 O, and to N of the species", "atoms_like_it_with_itself": 1, "bond_lengths_ang": {"O": [2.09, 2.09, 2.13, 2.13, 2.28, 2.29], "species N": [2.35]}, "height_over_the_clean_face's_outermost_heavy_atom_ang": -1.7, "binding_energy_eV": {"r²SCAN": 21.34, "HSE06": 21.36, "PBEsol": 20.96}, "shifts": [{"from": "the substrate's own line", "eV": {"r²SCAN": 0.01, "HSE06": 0.05, "PBEsol": -0.01}, "initial-state_part_in_r²SCAN_eV": 0.05, "final-state_part_in_r²SCAN_eV": -0.04}], "in_r²SCAN": {"bader_charge_without_and_with_the_hole_e": [2.64, 2.75], "correction_for_the_hole's_images_already_included_eV": 2.47}}, {"line": "O 1s", "atom": "O11", "which_is": "surface O bonded to 3 Hf, and to Hf of the species", "atoms_like_it_with_itself": 1, "bond_lengths_ang": {"Hf": [2.07, 2.29, 2.47], "species Hf": [2.3]}, "height_over_the_clean_face's_outermost_heavy_atom_ang": -1.0, "binding_energy_eV": {"r²SCAN": 535.25, "HSE06": 535.28, "PBEsol": 535.38}, "shifts": [{"from": "the substrate's own line", "eV": {"r²SCAN": 0.05, "HSE06": 0.08, "PBEsol": 0.03}, "initial-state_part_in_r²SCAN_eV": 0.13, "final-state_part_in_r²SCAN_eV": -0.08}], "in_r²SCAN": {"bader_charge_without_and_with_the_hole_e": [-1.36, -0.83], "correction_for_the_hole's_images_already_included_eV": 2.5}}, {"line": "O 1s", "atom": "O12", "which_is": "surface O bonded to 2 Hf, and to Hf of the species", "atoms_like_it_with_itself": 1, "bond_lengths_ang": {"Hf": [2.08, 2.12], "species Hf": [2.07]}, "height_over_the_clean_face's_outermost_heavy_atom_ang": -0.7, "binding_energy_eV": {"r²SCAN": 535.1, "HSE06": 535.11, "PBEsol": 535.23}, "shifts": [{"from": "the substrate's own line", "eV": {"r²SCAN": -0.11, "HSE06": -0.09, "PBEsol": -0.11}, "initial-state_part_in_r²SCAN_eV": -0.19, "final-state_part_in_r²SCAN_eV": 0.08}], "in_r²SCAN": {"bader_charge_without_and_with_the_hole_e": [-1.31, -0.79], "correction_for_the_hole's_images_already_included_eV": 2.52}}, {"line": "O 1s", "atom": "O13", "which_is": "surface O bonded to Hf, and to Hf of the species", "atoms_like_it_with_itself": 1, "bond_lengths_ang": {"Hf": [2.02], "species Hf": [1.9]}, "height_over_the_clean_face's_outermost_heavy_atom_ang": 0.0, "binding_energy_eV": {"r²SCAN": 534.6, "HSE06": 534.56, "PBEsol": 534.76}, "shifts": [{"from": "the substrate's own line", "eV": {"r²SCAN": -0.6, "HSE06": -0.63, "PBEsol": -0.59}, "initial-state_part_in_r²SCAN_eV": -0.66, "final-state_part_in_r²SCAN_eV": 0.06}], "in_r²SCAN": {"bader_charge_without_and_with_the_hole_e": [-1.21, -0.73], "correction_for_the_hole's_images_already_included_eV": 2.6}}], "agreement_of_the_functionals": {"shifts_whose_sign_they_agree_on": 10, "shifts_whose_sign_they_disagree_on": 0, "other_shifts_within_0.1_eV_of_zero_in_one_or_more": 4, "their_mean_span": "0.04 eV, or 11% of the shifts' mean size"}, "clean_face's_top_atoms'_binding_energies_in_r²SCAN_eV": ["O bonded to H and Hf, 0.0 Å deep: 535.96", "Hf bonded to 7 O, 1.9 Å deep: 21.28", "Hf bonded to 7 O, 2.2 Å deep: 21.59", "O bonded to H and 2 Hf, 0.6 Å deep: 536.22", "O bonded to 3 Hf, 1.3 Å deep: 534.75", "O bonded to 3 Hf, 1.2 Å deep: 535.15", "Hf bonded to 6 O, 1.9 Å deep: 21.52", "O bonded to 4 Hf, 2.8 Å deep: 535.51", "O bonded to 3 Hf, 2.0 Å deep: 534.75", "O bonded to 3 Hf, 1.7 Å deep: 535.11", "O bonded to 3 Hf, 3.2 Å deep: 535.19"], "structure": {"about": "In Å, with z along the outward normal. The atoms with lines are numbered, and the rest of the species and the slab's nearest atoms follow.", "cell_ang": [[11.87, 0.0, 0.0], [-4.945, 11.033, 0.0], [0.0, 0.0, 25.0]], "atoms": ["Hf1 0.00 0.00 0.00", "N2 2.22 0.15 0.14", "C3 2.70 1.36 0.82", "C4 -0.84 0.88 2.84", "N5 -0.66 -0.21 1.90", "C6 2.83 -1.03 0.83", "C7 -1.05 -1.50 2.46", "C8 2.63 -1.11 2.34", "C9 -0.80 -2.63 1.48", "Hf10 2.46 0.08 -2.20", "O11 0.97 -1.49 -1.45", "O12 -1.61 -0.55 -1.17", "O13 -0.16 1.83 -0.48", "H 1.59 -0.96 2.63", "H 3.24 -0.38 2.87", "H 2.94 -2.10 2.68", "H 3.90 -1.06 0.61", "H 2.41 -1.93 0.37", "H 2.29 2.24 0.33", "H 3.79 1.43 0.80", "H 2.38 1.39 1.87", "H -1.10 -3.59 1.90", "H 0.27 -2.71 1.23", "H -1.37 -2.50 0.55", "H -0.48 -1.68 3.39", "H -2.11 -1.48 2.75", "H -0.20 0.75 3.73", "H -1.88 0.95 3.18", "H -0.57 1.83 2.37", "Hf -0.04 2.44 -2.40", "Hf -0.62 -1.53 -2.77", "Hf -3.26 0.26 -2.15", "O 4.50 0.58 -2.18", "O 2.07 2.12 -1.97", "O 5.41 -1.99 -0.51", "O 2.51 -0.23 -4.31", "O 3.49 -1.78 -2.30", "O 0.39 0.45 -3.06", "Hf 2.32 -3.44 -2.15", "O -2.33 -0.64 -3.67", "O 0.54 -3.32 -3.28", "H 6.27 -2.07 -0.08", "O -2.04 1.88 -2.47", "O 4.65 3.22 -1.12", "O -1.80 -3.12 -2.24", "H 4.54 -3.45 -0.71", "H 6.73 5.48 0.04", "O -4.23 -1.64 -1.83", "O 5.92 5.54 -0.48", "O -1.13 4.26 -2.19", "O 4.00 -4.19 -1.09", "Hf 2.99 3.98 -2.22", "H 5.16 3.97 -0.72"]}, "run_times": ["the ground state of a slab in VASP, in PBEsol and then r²SCAN and then HSE06, with its answer to a field (149 atoms): 5,189 s on 16 vCPUs (AMD EPYC).", "a core hole of a slab in VASP, in PBEsol and then r²SCAN and then HSE06, 13 runs (149 atoms): 1,805 to 3,271 s each on 16 vCPUs (AMD EPYC, Intel Xeon)."]}